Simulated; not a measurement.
{"material": "P4₂/nmc ZrO₂(100), distorted by relaxation, on Fm-3m CoSi₂(110), which rearranged", "what": "A dielectric film's permittivity, and the inverse capacitance of its ideal interface, calculated in r²SCAN+rVV10", "check_against_measurements": "The interface capacitance from this method failed its check against measurements, so it is only an ideal, abrupt interface's and shouldn't be taken for a real device's. On six measured capacitors it did worse than guessing, being about 60 m²/F too low for two of amorphous Al₂O₃, for which sapphire stood in, and from 7 too low to 9 too high for the others. The permittivities were far better than guessing, but also missed the bars that were set beforehand: the static one through a few crystals with soft modes, and the electronic one narrowly.", "cell": {"method": "Both lattices are from r²SCAN+rVV10 in VASP, and the electrode is strained to fit the film. This is the pair's smallest fit, whose faces needn't be those that would grow. The learned potential PET-MAD, with D3's dispersion, relaxed 32 placings and chose the endings and how the two lie. r²SCAN+rVV10 in our DFT code then relaxed the stack to 0.01 eV/Å, within any symmetry that it nearly had, and with the electrode's last 3 Å held where that potential left it. The DFT runs have no spin. It wasn't searched for unstable modes, and nothing tests whether the two would react.", "film": {"bulk_lattice_lengths_A": [3.596, 3.596, 5.201], "atoms": 39, "thickness_between_outer_atoms_A": 21.9, "plane_at_the_interface_before_relaxing": "1 Zr and 2 O"}, "electrode": {"bulk_lattice_lengths_A": [5.308, 5.308, 5.308], "atoms": 18, "thickness_between_outer_atoms_A": 10.3, "plane_at_the_interface_before_relaxing": "1 Co and 2 Si", "strain_in_the_plane": "−2.0% and −4.2%"}, "shortest_distance_across": "1.72 Å, from the electrode's Si to the film's O"}, "warnings": ["Some of these results are doubtful; see the notes after them."], "definitions": "The permittivity is along the film's normal. For a film of thickness t, 1/C per area is t/(ε ε₀) plus this one interface's inverse capacitance, and a capacitor's other interface adds its own. t counts from where the film would begin if all its atoms had the density of its middle, and each Å by which that plane is moved into the film adds 11.29/ε m²/F. A negative value only means that the film acts thinner than t. The added oxide thickness is the same quantity in Å of SiO₂. The electrode's imperfect screening is included. A small part of that, the Fermi level's rise within its bands, was worked out from its levels outside the program. Here t counts from 0.96 Å above the electrode's highest atom. Our DFT code's own output counts t from the input's dielectric_boundary, midway between the two sides, and lacks that small part, so it prints another value.", "with_relaxed_ions": {"method": "r²SCAN+rVV10, on 7×5 k-points with 0.15 eV of Gaussian smearing. A charged sheet over the film draws in 3×10¹² electrons per cm², and the values come from a straight line through the potential's change in the film. The ions relax in its field, at 0 K, with the film free along its normal and in shear but clamped in its plane. Constant forces cancel those that the first relaxation left.", "program": "Our DFT code (PAW, 500 eV)", "known_error": "The permittivity was a median of 4% from measurements at room temperature, on 39 crystals, but four of the five measured above 30 came out 18 to 110% too high. The inverse capacitance failed its check, and in trials on about 40 stacks a thicker film, a tighter relaxation or an electrode's finer k-mesh moved it by up to 0.8 m²/F, but for one that then fell into another structure.", "warnings": ["Some of these results are doubtful; see the notes after them."], "why_null": "The film is too thin or uneven for one permittivity, which varies by 28% in its middle.", "errors_from_the_lines_bend_and_any_leak_alone": {"permittivity": 10.0, "inverse_capacitance_m2_per_F": 0.7}, "static_permittivity": null, "inverse_interface_capacitance_m2_per_F": 0.9, "added_oxide_thickness_A": 0.3, "notes_on_the_results": {"warnings": ["The gate stack's results may be inaccurate because the permittivity varies by 28.0% near the middle of the film. Use a thicker film of one material.", "So high a permittivity rests on a soft mode, and is very sensitive to the lattice and the temperature."]}}, "with_frozen_ions": {"method": "r²SCAN+rVV10, on 7×5 k-points with 0.15 eV of Gaussian smearing. A charged sheet over the film draws in 3×10¹² electrons per cm², and the values come from a straight line through the potential's change in the film. The ions are frozen.", "program": "Our DFT code (PAW, 500 eV)", "known_error": "The permittivity was 5% too high on average, against 36 measured crystals. This inverse capacitance wasn't compared with measurements. A k-mesh twice as fine moved it by up to 0.3 m²/F on ten electrodes. VASP repeated it within 0.5 on five of the six stacks that had a value in both codes.", "errors_from_the_lines_bend_and_any_leak_alone": {"permittivity": 0.04, "inverse_capacitance_m2_per_F": 0.2}, "electronic_permittivity": 5.27, "inverse_interface_capacitance_m2_per_F": 0.5, "added_oxide_thickness_A": 0.2}, "bulk_crystal": {"method": "The dielectric response of the film's bulk crystal in r²SCAN+rVV10, along the film's normal, at 0 K and in a fixed cell", "program": "our DFT code", "known_error": "Against measurements, the electronic value was 5% too high on average (41 crystals). The static one was a median of 5% off (43), but up to 60% too high where a mode is soft, and over three times too high in rutile.", "warnings": ["Some of these results are doubtful; see the notes after them."], "pressure_at_this_lattice_GPa": -0.3, "static_permittivity": 65.0, "electronic_permittivity": 5.29, "notes_on_the_results": {"warnings": ["The static dielectric tensor may be off by 0.1% because a polar mode is soft. Rerun with .accuracy('high') and without any SCF tolerance, then compare the two tensors."]}}, "structure": {"about": "As relaxed above. The first 39 atoms are the film's.", "cell_in_the_plane_A": [[3.596, 0.0], [0.0, 5.201]], "symbols": "Zr O O Zr O O Zr O O Zr O O Zr O O Zr O O Zr O O Zr O O Zr O O Zr O O Zr O O Zr O O Zr O O Co Si Si Co Si Si Co Si Si Co Si Si Co Si Si Co Si Si", "positions_A": "3.60 1.88 39.57; 1.80 0.74 39.93; 1.80 3.19 39.87; 1.80 4.55 38.36; 0.00 0.51 38.09; 3.60 3.17 38.02; 0.00 2.51 36.00; 1.80 1.51 36.09; 1.80 4.07 36.25; 1.80 -0.01 34.50; 0.00 1.05 34.34; 0.00 3.69 34.37; 0.00 2.71 32.49; 1.80 1.71 32.53; 1.80 4.30 32.59; 1.80 0.16 30.81; 0.00 1.20 30.76; 0.00 3.81 30.76; 0.00 2.79 28.95; 1.80 1.76 28.96; 1.80 4.36 28.98; 1.80 0.20 27.18; 0.00 1.24 27.17; 0.00 3.84 27.17; 0.00 2.80 25.38; 1.80 1.77 25.38; 1.80 4.37 25.38; 1.80 0.19 23.57; 0.00 1.24 23.58; 0.00 3.84 23.58; 0.00 2.77 21.81; 1.80 1.74 21.80; 1.80 4.34 21.78; 1.80 5.35 19.94; 0.00 1.18 20.07; 3.60 3.82 19.97; 0.00 2.65 18.30; 1.80 1.68 18.42; 1.80 4.23 18.07; 1.80 4.95 6.00; 0.00 3.57 6.05; 0.00 1.12 6.05; 0.00 2.34 8.00; 1.80 0.99 7.90; 1.80 3.70 7.90; 1.80 4.92 9.88; 0.00 3.56 9.88; 0.00 1.07 9.86; 0.00 2.28 11.80; 1.80 0.95 11.84; 1.80 3.66 11.77; 1.80 4.93 13.97; 0.00 3.69 13.48; 0.00 1.23 13.84; 3.60 2.96 15.55; 1.80 1.45 15.62; 1.80 4.25 16.35"}, "notes_on_the_results": {"warnings": ["In the film's middle, bonds have changed by 0.04 Å rms and the spacing by +0.0%. So it is no longer quite the named crystal.", "The electrode's bonds have changed by 0.15 Å rms since it was joined, so it may no longer have the named structure."]}, "run_times": ["structure search with the learned potential PET-MAD and D3 (57 atoms): 107 s on 16 vCPUs (Intel Xeon).", "r²SCAN+rVV10 relaxation of the stack in our DFT code (57 atoms): 125 s on 16 vCPUs (AMD EPYC).", "r²SCAN+rVV10 gating of the stack with frozen ions in our DFT code (57 atoms): 121 s on 16 vCPUs (AMD EPYC).", "r²SCAN+rVV10 gating of the stack with relaxed ions in our DFT code (57 atoms): 561 s on 16 vCPUs (AMD EPYC).", "r²SCAN+rVV10 dielectric response of the bulk crystal in our DFT code (6 atoms): 16 s on 16 vCPUs (AMD EPYC)."]}